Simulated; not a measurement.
{"formula": "NiTaO4", "space_group": "I4_1md", "property": "band gap and magnetic moments under pressure", "method": {"name": "r²SCAN+U (U = 2.4 eV on Ni), from cells of slightly less and more volume with the shape and atoms relaxed, at 0 K", "program": "dft", "known_error": "In our tests of r²SCAN on nine mostly stiff crystals without moments, the gap's dE/d ln V was on average 1.0 eV from the measured one and its dE/dP 7 meV per GPa, though a soft crystal's error per GPa can be many times that, and those tests say nothing of a magnet's slopes."}, "notes": ["The slopes leave out spin–orbit coupling, which can change them.", "The remaining notes are on the crystal's structure and ground state.", "In our tests on oxides, the gap in r²SCAN with a U missed measured ones by 0.5 eV on average, and was about as often too wide as too narrow.", "r²SCAN+U can choose the wrong magnetic order, or give one to a crystal that really has none."], "structure": {"cell": {"a": 6.614, "c": 5.885}, "sites": [["Ni", "4a", 0, 0, 0], ["Ta", "4a", 0, 0, 0.4958], ["O", "8b", 0, 0.1905, 0.2457], ["O", "8b", 0, 0.1975, 0.7545]], "relaxed_in": "r²SCAN+U (U = 2.4 eV on Ni)", "starting_structure": "a calculated one from the Alexandria database"}, "values": {"gap_slope_with_pressure_meV_per_GPa": 17.4, "gap_slope_with_log_volume_eV": -3.29, "least_direct_gap_slope_with_log_volume_eV": -3.61, "log_moment_slope_with_log_volume": 1.63, "hydrostatic_bulk_modulus_GPa": 189}, "ground_state": {"method": "r²SCAN+U", "program": "dft", "energy_above_hull_meV_per_atom": 90, "band_gap_eV": 0.83, "band_gap_with_spin_orbit_eV": 0.84, "magnetic_order": "ferromagnetic"}, "notes_on_the_results": {"notes": ["With 2% less and more volume (steps of 0.02 in ln V), and the shape and atoms relaxed, in the same magnetic order, the pressure changes by +3.99 and −3.56 GPa, which is a bulk modulus of 189 GPa. Each 1% of volume changes a by 0.39% and c by 0.22%.", "The r²SCAN+U gap changes by +70 meV when squeezed and by −62 meV when stretched, so dE/d ln V is −3.29 eV and dE/dP is 17.4 meV per GPa.", "The least direct gap changes by +73 meV when squeezed and by −72 meV when stretched, so its dE/d ln V is −3.61 eV and its dE/dP is 19.1 meV per GPa.", "The integral of the spin density's size, which is 0.27 μB per atom, changes by −3.14% when squeezed and by +3.37% when stretched, so d ln m/d ln V is 1.63. The net moment doesn't change."]}, "run_times": {"this_property": ["r²SCAN+U relaxation in a fixed cell, 5 runs (12 atoms, 7×7×7 k-mesh, spin-polarised): from 14 s (2 steps) to 30 s (5 steps) on 16 vCPUs (AMD EPYC), summing to 1.7 min.", "r²SCAN+U single point with band energies, 3 runs (12 atoms, 7×7×7 k-mesh, spin-polarised): from 12 s to 16 s (both of those: bands at 41 k-points) on 16 vCPUs (AMD EPYC), summing to 44 s.", "Together these used 39 vCPU-minutes."]}}